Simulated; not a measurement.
{"formula": "Sr4AgIn", "space_group": "P2_1/m", "property": "plasma frequency and Fermi velocity", "method": {"name": "r²SCAN", "program": "The DFT code and BoltzTraP2 26.3.1", "known_error": "In our tests on 28 metals, its plasma frequencies missed the measured ones by 13% in the median and were mostly too high, most of all in the magnets Fe and FeSn, at 1.7 and 2.6 times the measured."}, "notes": ["BoltzTraP2 interpolated the bands from 2548 irreducible k-points. The sums over the Fermi surface are at 300 K, without spin–orbit coupling. The plasma frequency is Drude's, unscreened. All electrons are taken to have one mean free path λ, which isn't calculated. Correlations that make electrons heavier are left out."], "values": {"plasma_frequency_eV": 1.93, "rms_fermi_velocity_1e5_m_per_s": 2.75, "resistivity_times_mean_free_path_1e-16_ohm_m2": 39.9, "lowest_plasma_frequency_eV": 1.7, "highest_plasma_frequency_eV": 2.14, "resistivity_times_mean_free_path_along_best_axis_1e-16_ohm_m2": 32.2, "resistivity_times_mean_free_path_along_worst_axis_1e-16_ohm_m2": 52.2}, "structure": {"cell": {"a": 6.159, "b": 8.186, "c": 9.374, "beta": 100.98}, "sites": [["Sr", "2e", 0.1388, 0.25, 0.069], ["Sr", "2e", 0.783, 0.25, 0.6269], ["Sr", "4f", 0.3222, 0.5145, 0.7355], ["Ag", "2e", 0.6182, 0.25, 0.9564], ["In", "2e", 0.228, 0.25, 0.4298]], "relaxed_in": "r²SCAN", "starting_structure": "a calculated one from the Alexandria database"}, "ground_state": {"method": "r²SCAN", "program": "dft", "energy_above_hull_meV_per_atom": 80, "magnetic_order": "none"}, "notes_on_the_results": {"notes": ["The plasma frequency is 2.14 eV along b, 1.91 at 3° from c and 1.70 at 3° from the normal to the bc plane, with a root mean square of 1.93. On their own k-mesh, these sums have 0.73 states per eV and atom at the Fermi level.", "The resistivity times λ is 32.2 × 10⁻¹⁶ Ω m² along b, 40.0 along c and 52.2 normal to the bc plane, with a harmonic mean of 39.9."]}, "run_times": {"this_property": ["r²SCAN single point with band energies, 10 runs (12 atoms, 112 k-points): from 15 s (bands at 138 k-points) to 2.4 min (bands at 1,274 k-points) on 16 vCPUs (Intel Xeon), summing to 9.4 min.", "BoltzTraP2, band interpolation and Boltzmann transport, 5 runs (12 atoms, 8 bands): from 3 s (57 irreducible k-points) to 32 s (2,548 irreducible k-points) on 4 vCPUs (Intel Xeon), summing to 47 s.", "Together these used 2.6 vCPU-hours."]}}